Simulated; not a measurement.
{"property": "adsorption energy", "adsorbate": "PH2(tBu)", "adsorbate_name": "(tert-butyl)phosphine", "adsorbate_formula": "C4H11P", "surface": "α-cristobalite SiO₂(101) with 4.9 single silanols per nm²", "series": ["Adsorption of compounds of P on α-cristobalite SiO₂(101) with 4.9 single silanols per nm², changing the ligands"], "definition": "The energy of the slab with one adsorbate, less those of the relaxed clean slab and the free adsorbate, so that a negative one means binding. It has no zero-point, thermal or spin–orbit term.", "method": "Plane-wave PAW DFT, with a dipole correction and Gaussian smearing of 0.01 eV, extrapolated to none. r²SCAN+rVV10 relaxed the slabs at a cutoff of 570 eV with the Γ point. rev-vdW-DF2, RPBE-D3, HSE06-D3 and ωB97M-V are self-consistent single points on those structures, at 510 eV (570 for ωB97M-V). D3 is the dftd3 library's, with zero damping for RPBE and Becke–Johnson damping for HSE06. The free adsorbate is in a box, at Γ, relaxed from a conformer that the learned potential OrbMol chose. The DFT code's cutoffs are the middle of a smooth edge, and its single points have its search for lower electronic states. The slab's runs have no spin, and that with the adsorbate was tested for a magnetic state.", "slab": "The slab was cut from the bulk crystal, with two sheets of tetrahedra. Its lowest layers are held at the bulk's places, and their cut bonds are capped with H. Its top was annealed with the learned potential PET-MAD-S 1.6, and r²SCAN+rVV10 then chose among several forms. Its cell has 64 O, 32 Si and 16 H, and one adsorbate on one side, which is 0.61 per nm².", "search": "The learned potential PET-MAD with D3 and another learned potential proposed poses from 240 starts and 48 further moves. DFT took a few steps in 10 trials, and went on to relax 4. The search was for the whole molecule, and didn't look for its reactions, whose products may lie much lower. Starts were put in contact, so a barrier may lie between the gas and a structure here.", "known_errors": "Against 14 measured energies of small molecules on hydroxylated silica, r²SCAN+rVV10 failed our check. It missed them by 0.51 eV on average (95% of their mean), mostly binding too strongly, and changes between like cases by 0.30 eV (326%). The other methods' errors in the energies were 83% in rev-vdW-DF2, 78% in RPBE-D3, 101% in HSE06-D3 and 93% in ωB97M-V. All but one of those cases set a powder against the best site of a small patch of glass, which has deep hollows and strained Si. They leave out additions across a Si–O bond, by a rule made after the first results. On quartz, the one crystal, r²SCAN+rVV10's error was 5%. None of those adsorbates had P. In 76 adsorptions of molecules on silicon and, less often, its oxide and nitride, mostly weak ones, the mean differences from our values corrected to CCSD(T) were 8% (0.05 eV) for r²SCAN+rVV10, 10% for rev-vdW-DF2, 12% for ωB97M-V, 15% for RPBE-D3 and 17% for HSE06-D3. In 70 random cases, two searches that were at least as thorough as this one differed by over 0.05 eV in five (by up to 1.2 eV, or about 50%), and in a sixth only one of them found a minimum with the molecule whole. So a lower structure is missed in a few per cent or more. In 25 cases, 1.3 to 2 times the area moved the energy by 0.02 eV on average (1%), and 0.19 at most. In 27 cases on nine crystalline faces, a slab half as thick again moved it by 0.01 eV on average (1%) and 0.08 at most, but on rutile TiO₂(110) the thickness moved it by up to 0.3 eV (12%).", "adsorption_energy_eV": {"r²SCAN+rVV10": -0.6, "rev-vdW-DF2": -0.56, "RPBE-D3": -0.54, "HSE06-D3": -0.67, "ωB97M-V": -0.58}, "agreement": "The 5 functionals agree on the sign. They span 0.13 eV, or 22% of r²SCAN+rVV10's value.", "log10_of_the_desorption_rate_per_s": {"about": "Only an estimate, which takes the binding energy for the barrier. Its prefactor of 1e16 per second is assumed, and could be off by two or three powers of ten. Each 0.1 eV of error in the energy is about another, and r²SCAN+rVV10 mostly binds too strongly, so the true rate is probably higher, and may lie outside the range. A reaction may come first.", "150 °C": {"r²SCAN+rVV10": 9, "range_over_the_functionals": [8, 10]}, "300 °C": {"r²SCAN+rVV10": 11, "range_over_the_functionals": [10, 11]}}, "in_r²SCAN+rVV10": {"geometry": {"about": "A bond here is a distance within 0.4 Å of the sum of two covalent radii, or 0.3 Å with H.", "binding": "No atom of it is within bonding distance of the surface, and it has no ordinary hydrogen bond.", "pair_that_comes_nearest_to_a_bond_ang": {"adsorbate P to surface H": 2.23}, "height_of_its_lowest_C_over_the_outermost_O_ang": 1.19, "its_most_changed_bonds_free_and_adsorbed_ang": {"P–C": [[1.879, 1.863]]}, "largest_move_in_the_slab_but_for_H_ang": {"O": 0.33}, "shortest_distance_to_its_periodic_images_ang": 8.83}, "parts_of_the_energy_eV": {"straining_the_slab": 0.14, "straining_the_adsorbate": 0.02, "joining_the_two_in_those_shapes": -0.76}, "rVV10's_term_within_the_whole_eV": -0.26, "bader_charges_e": {"net_on_the_adsorbate's_atoms": 0.08}, "dipole_of_the_free_adsorbate_debye": 1.35, "shift_of_the_vacuum_level_on_adsorption_eV": -0.38, "structure": {"about": "In Å, from the slab's nearest atom, with z along the outward normal.", "cell_ang": [[12.857, 0.0, 0.0], [-2.052, 12.692, 0.0], [0.0, 0.0, 29.0]], "adsorbate": ["P 1.22 0.37 1.83", "H 0.81 1.13 2.95", "H 1.62 -0.76 2.57", "C 3.76 1.19 2.73", "C 2.88 1.14 1.48", "C 3.54 0.29 0.40", "C 2.62 2.56 0.97", "H 4.72 1.65 2.49", "H 3.29 1.77 3.53", "H 3.96 0.18 3.11", "H 4.52 0.70 0.16", "H 2.95 0.27 -0.52", "H 3.69 -0.75 0.73", "H 1.96 2.56 0.10", "H 2.18 3.19 1.74", "H 3.57 3.01 0.66"], "nearest_atoms_of_the_slab": ["H 0.00 0.00 0.00", "O 5.40 2.86 -1.16", "O 1.07 1.57 -2.13", "O 3.59 1.78 -2.81", "O 3.41 -3.19 -0.69", "O 2.19 -1.73 -2.56", "H 6.33 2.85 -0.87", "O 4.80 -1.54 -2.13", "H 5.15 5.28 -0.70", "O 2.21 3.93 -2.71", "Si 2.11 2.37 -3.08", "Si 5.14 2.16 -2.61", "O -0.47 -0.25 -0.83", "O 5.98 0.78 -2.72", "Si 3.54 -2.55 -2.17", "H 2.66 -3.76 -0.53", "O 1.50 5.91 -1.06", "Si -0.20 0.56 -2.22", "H 2.38 6.13 -0.75", "O 4.85 6.19 -0.80", "Si 5.85 -0.79 -3.09", "Si 1.36 5.31 -2.56"]}}, "orbital_levels_from_the_vacuum_eV": {"about": "A thin slab's edges differ from a thick crystal's, and may be those of either face. An empty level within 1.2 eV of the vacuum is left out.", "r²SCAN+rVV10": {"clean_slab_over_the_whole_zone": {"highest_filled": -8.31, "lowest_empty": -1.59}, "free_adsorbate": {"highest_filled": -6.12}, "with_the_adsorbate_on_the_mesh": {"highest_filled": -6.65, "lowest_empty": -1.23, "shares_of_those_on_the_adsorbate": [0.81, 0.08]}}, "HSE06": {"clean_slab_over_the_whole_zone": {"highest_filled": -9.17, "lowest_empty": -1.4}, "free_adsorbate": {"highest_filled": -6.66}, "with_the_adsorbate_on_the_mesh": {"highest_filled": -7.18, "shares_of_those_on_the_adsorbate": [0.82]}}}, "runs_below": "They are those on the slab with its adsorbate, and any that ran out of memory. The references' had like inputs, and are left out with their warnings. The first steps were stopped after six on purpose, which the DFT code can call a failure.", "run_times": ["relaxations with a learned potential, and not DFT (128 atoms): 32 s on one shared H100.", "search for poses with the learned potential PET-MAD-S 1.6.0 and D3 (128 atoms): 1,689 s on 16 vCPUs (AMD EPYC).", "r²SCAN+rVV10 first steps from several poses in the DFT code, 3 runs (128 atoms): 432 to 755 s each on 8 vCPUs (Intel Xeon).", "r²SCAN+rVV10 relaxation, 4 runs (128 atoms): 31 to 194 s each on 8 vCPUs (AMD EPYC).", "r²SCAN+rVV10 single point, 2 runs (128 atoms): 137 to 254 s each on 8 vCPUs (AMD EPYC).", "rev-vdW-DF2 and RPBE single points (128 atoms): 73 s on 8 vCPUs (AMD EPYC).", "HSE06 single point (128 atoms): 21 s on one H200.", "ωB97M-V single point (128 atoms): 19 s on one H200."]}